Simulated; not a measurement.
{"formula": "TiNi12Zn3", "space_group": "P4/mmm", "property": "magnetocrystalline anisotropy and orbital moments", "method": {"name": "r²SCAN with spin–orbit coupling, in the projected form, by second variation, summed by tetrahedra, without the spins' canting", "program": "dft", "known_error": "On 20 ferromagnetic metals in our tests, given their measured structures and orders, it had the measured easy direction for 16 and the anisotropy constant within a factor of two for 10, but another order can reverse its sign. r²SCAN has no unique form for spins that can tilt. On 60 random magnets with small cells, in the DFT code but with smearing, older PAW data and coarser k-meshes, the spin–orbit part in its multicollinear form, which we trust less, differed from the projected form's by a median of 21%, and had the other sign for 6."}, "notes": ["These values belong to the calculated collinear order, which may well not be the real one, and another order would have others.", "The anisotropy is for 0 K, and includes the dipolar energy. We haven't tested the orbital moments against measurements.", "An element's sites are numbered as they come in the structure.", "The remaining notes are on the crystal's structure and ground state.", "r²SCAN can give a metal moments that are too large, or that the real one lacks, and can choose the wrong order."], "caution": "The crystal's structure or ground state is in some doubt; see the notes after the results.", "values": {"anisotropy_constant_MJ_per_m3": -0.16, "anisotropy_energy_meV_per_magnetic_atom": -0.016, "easy_plane_at_right_angles_to": "c", "direction_is_clear_of_the_k_point_error": true, "field_that_turns_it_out_of_the_plane_T": 1.4, "spin_magnetisation_T": 0.29, "orbital_moments_μB": {"spins along c": {"Ti": -0.003, "Ni1": 0.01, "Ni2": 0.041, "Ni3": 0.042, "Ni4": 0.021, "Ni5": 0.033}, "spins along a": {"Ti": -0.003, "Ni1": 0.01, "Ni2": 0.028, "Ni3": 0.039, "Ni4": 0.02, "Ni5": 0.037}}}, "structure": {"cell": {"a": 3.547, "c": 14.132}, "sites": [["Ti", "1a", 0, 0, 0], ["Ni", "1c", 0.5, 0.5, 0], ["Ni", "1d", 0.5, 0.5, 0.5], ["Ni", "2h", 0.5, 0.5, 0.2509], ["Ni", "4i", 0, 0.5, 0.1267], ["Ni", "4i", 0, 0.5, 0.3755], ["Zn", "1b", 0, 0, 0.5], ["Zn", "2g", 0, 0, 0.2522]], "relaxed_in": "r²SCAN", "starting_structure": "a calculated one from the Alexandria database"}, "ground_state": {"method": "r²SCAN", "program": "dft", "energy_above_hull_meV_per_atom": 11, "magnetic_order": "ferromagnetic", "kind_of_order_is_decided_in_this_method": false}, "notes_on_the_results": {"notes": ["Spin–orbit coupling is added to the collinear state by second variation. In r²SCAN the spin moments within atomic spheres are Ti −0.15, Ni1 0.19, Ni2 0.50, Ni3 0.55, Ni4 0.34, Ni5 0.53 μB.", "The spins lie in the plane at right angles to c. Along c they cost 0.0164 meV per magnetic atom more, so K = −0.162 MJ/m³, to within about 0.043 from the k-points and how they are summed.", "In meV per magnetic atom, the energy along a less that along c is made of −0.0073 from spin–orbit coupling in second variation with smearing, −0.0087 from removing the smearing and −0.0004 from the dipolar fields between the atoms (without a sample's shape). Half the change in each element's spin–orbit energy is Ti +0.0002, Ni −0.0079, Zn +0.0000. That splits what two elements cause together equally between them, and would add up to the first part if second order were exact. The shares leave out what removing the smearing adds, so they are at best a rough guide to which element causes the anisotropy.", "Orbital moments are means over a site's atoms, projected on orthogonalised (Löwdin) atomic orbitals, in second variation, and positive where parallel to the atom's spin.", "As a magnet it has no easy axis, and so no magnetic hardness.", "The dipolar part is summed over the spin density of the run without spin–orbit coupling. It leaves out each atom's field on itself, taking an atom to be all the points that lie nearest to it.", "In its projected form, r²SCAN sees the spin density only along the direction that is being tested, so a tilt of the spins away from that direction has no exchange field. Symmetry lets the spins cant when they lie along some of these directions. The projected form leaves out the energy of that canting, which can exceed the whole anisotropy, and reverse its sign.", "The finest k-mesh has 2,904 points. The directions' energies are summed on it by tetrahedra, which have no smearing but converge more slowly with the k-mesh. The density, the spin and orbital moments and the elements' shares have a Gaussian smearing of 0.1 eV. The PAW data and the cutoff, of 528 eV, are the defaults of the DFT code.", "The remaining notes are on the crystal's structure and ground state.", "The magnetic order is undecided, since the lowest states are too close to rank with confidence."]}, "run_times": {"this_property": ["r²SCAN single point (16 atoms, 363 k-points, spin-polarised): 29 s on 8 vCPUs (Intel Xeon).", "NumPy and SciPy, dipolar sum over the spin density: 7 s on 8 vCPUs (Intel Xeon).", "r²SCAN single point with force-theorem magnetic anisotropy, continued from the converged state (16 atoms, 363 k-points, 2,904-point k-mesh for the non-self-consistent bands, spin-polarised): 4.9 min on 8 vCPUs (Intel Xeon).", "Together these used 44 vCPU-minutes."]}}